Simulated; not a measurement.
{"formula": "AuSnAs", "space_group": "C2", "property": "electronic permittivity and Born charges", "method": {"name": "HSE06 perturbation theory, with the ions held, on the structure from r²SCAN+rVV10", "program": "dft", "known_error": "In our tests of HSE06 on 19 crystals without moments, the electronic permittivity was typically 2% from the measured one, and at worst 35% too low."}, "notes": ["HSE06, or a U, can also open a gap in a crystal that is really a metal, and an insulator's response then doesn't apply to it.", "The structure's stability wasn't tested in HSE06.", "The remaining notes are on the crystal's structure and ground state.", "The ground state's two gaps alone don't show whether spin–orbit coupling has inverted the bands."], "caution": "Some of these results are doubtful; see the notes after them.", "values": {"electronic_permittivity": null, "refractive_index": null, "principal_refractive_indices": null, "birefringence": null, "reflectance_below_the_gap": null, "electronic_polarisability_Å3_per_formula_unit": null, "electronic_permittivity_tensor": null, "born_charges_e": null}, "structure": {"cell": {"a": 7.598, "b": 6.555, "c": 6.638, "beta": 117.62}, "sites": [["Au", "4c", 0.2458, 0, 0.2641], ["Sn", "4c", 0.2072, 0.3724, 0.087], ["As", "4c", 0.1818, 0.142, 0.5786]], "relaxed_in": "r²SCAN+rVV10", "starting_structure": "a calculated one, made by putting other elements into a structure from the Materials Project or the Crystallography Open Database and relaxing it with the learned potential PET-OMat"}, "ground_state": {"method": "r²SCAN+rVV10", "program": "dft", "energy_above_hull_meV_per_atom": 24, "magnetic_order": "none"}, "notes_on_the_results": {"notes": ["Those differ slightly, which adds to the error of any difference between the runs, and can by itself fail a check.", "The numbers that follow are only as calculated, and are too unsure to count as results. The response to a field didn't converge with the k-points of our usual mesh, and no finer one was run.", "Electronic permittivity ε∞, with the ions held: 24.69 along b, and from 13.59 to 24.78 in the plane of a and c, with a mean of 21.02. Well below the gap and above the vibrations, the mean gives a refractive index of 4.585, and the birefringence is 1.292.", "Born charges in e, as means over directions: Au −1.22 (principal values −1.91, −1.28 and −0.48), Sn +1.80 (principal values +0.87, +1.67 and +2.86), As −0.58 (principal values −2.08, +0.11 and +0.24).", "The crystal has no gap in r²SCAN+rVV10, and a separate run found one of 0.20 eV in HSE06. Band gap in HSE06, with spin–orbit coupling: 0.15 eV, against 0.20 eV without it. With it the least direct gap is 0.73 eV.", "Where the gap without exact exchange is narrow or closed, as it is here, HSE06's electronic permittivity can be far off.", "The remaining notes are on the crystal's structure and ground state.", "The crystal lies 24 meV per atom above another structure of this formula, one from our own calculations in space group P2_13.", "The ground state's bands, in r²SCAN+rVV10, touch or overlap only slightly, and that functional can close a real gap."]}, "run_times": {"this_property": ["HSE06 single point (6 atoms, 60 k-points): 33 s on 16 vCPUs (Intel Xeon).", "HSE06 DFPT permittivity and Born charges with their ground state (6 atoms, 60 k-points): 18 min on 16 vCPUs (Intel Xeon).", "r²SCAN DFPT permittivity and Born charges with their ground state (6 atoms, 60 k-points): 3.9 min on 4 vCPUs (Intel Xeon).", "r²SCAN DFPT permittivity and Born charges with their ground state (6 atoms, 240 k-points, 1,215-point k-mesh for the density and further k-points of its own for the field's response): 1.7 min on 16 vCPUs (AMD EPYC).", "Together these used 5.7 vCPU-hours."]}}